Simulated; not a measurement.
{"defect": "one of the stack's own Ge–Ge bonds", "passivant": "2 F", "place": "1.1 Å into the Ge from interface 1, Ge(001) under GeO₂", "stack": "GeO₂ on Ge(001)", "series": ["the passivants of one bond (at Ge89–Ge96, one of the stack's own Ge–Ge bonds) in a stack of GeO₂ on Ge(001), by the passivant"], "model": "The clean cell has 193 atoms and is 11.4 × 11.4 Å in the plane. It repeats 18 Å of Ge and 11 Å of amorphous GeO₂, with no vacuum. In the plane the Ge has r²SCAN's lattice constant (a = 5.677 Å). The film is one small, fully bonded network of about 3.6 g/cm³, which stands in for the glass. The channel's atoms with one, two and three bonds to O number 4, 4 and 0 at interface 1, and 1, 4 and 3 at interface 2. The cell is one of 48 networks that were annealed by switching bonds under a model of springs, with six H atoms on chosen sorts of site. The learned potential PET-MAD relaxed the lowest, and r²SCAN chose among eight for a low energy, a clean gap, a small field in the channel and a usual density. The cell was aged until 47 anneals and pushes with PET-MAD proposed nothing that r²SCAN put 0.01 eV lower. r²SCAN then relaxed its atoms and its period. A real interface has many local structures, and this is only one.", "method": "Plane-wave PAW DFT in our DFT code, with waves that fade out about a cutoff of 510 eV and end at 561, the one k-point (¼, ¼, ¼) and 0.01 eV of Gaussian smearing. The meta-GGA r²SCAN and the screened hybrid HSE06 each relaxed all the atoms, at a fixed lattice. The learned potential PET-MAD, which knows no charge, relaxed 44 starts of the bare defect and 54 with the passivant, and proposed their forms. Rough neutral single points, and then the relaxed states' orbitals, suggested which charges could be stable with the Fermi level between about -1.6 and 1.6 eV on HSE06's scale below. No charge past ±4 was tried, nor past ±2 in a cell that differs from the clean one only by an O atom or an added H. r²SCAN relaxed the likeliest forms, and any that were built by rule, with the charge +2, +1 or 0 when bare and +2, +1 or 0 with the passivant. In each charge that the bare defect or the passivated one held, it also relaxed any new form among the lowest two that another learned potential found from those forms and 32 or more distortions. For the bare and the passivated defect that search had two rounds, whose starts and forms are counted together, repeats included. The second had more and other distortions, and handed up to twice as many forms to r²SCAN. HSE06 relaxed the lowest of them, and further starts. Each charge's lowest state was then solved again with a free spin and a search for lower electronic states. A charge counts only if it stays at the defect, and its periodic images are removed by this study's own solution of Komsa and Pasquarello's model for layered dielectrics. The single points are only of the charges that HSE06 holds. So small a cell can't show a shallow level. A layer's band edges are calculated apart, in the same functional on a k-mesh, and lined up by the potential at its inner atoms. They are the bulk material's, and lack a thin layer's confinement, though a monolayer's are those of the lone sheet. A crystal's have r²SCAN's shift from spin–orbit coupling, which nothing else has, and a glass's lie in the tails of its bands. No energy has vibrations or temperature.", "known_errors": "Against 10 measured activation energies of H₂'s reaction with dangling bonds and of the H's loss, with zero-point terms, HSE06 was 0.35 eV off on average (16% of their size). That missed our marks, but beat predicting no change between like cases. The others' mean misses were: HISS 0.36 eV (17%), r²SCAN 0.39 eV (18%). At the Si and Ge of a channel, its barriers counted from H₂ in the gas were on average 0.33 eV too low (21%), and its energies to free an H atom 0.48 eV too high (18%). Some of the measured barriers count from H₂ dissolved in the oxide, which could move that first error by 0.1 eV (6%) either way. Those are all in Si, SiGe, SiC or SiO₂, and no other material's, passivant's or step's energy was checked. r²SCAN's anharmonic X–H stretches were on average 2.6% from 12 measured ones, some of them on free surfaces. That failed our check, as it did no better between like cases than predicting no change. Against 10 measured levels of dangling bonds at Si and SiC under SiO₂, HSE06 was 0.58 eV off on average (28% of the gap). That failed our check, as it did no better between like cases than predicting no change. On Si its +1/0 levels were on average 0.31 eV too low (28%), and its 0/−1 levels 0.13 eV too high (12%). On SiC those of a C adatom over a second-layer C, which may not be the measured centre, were 2.01 eV too high (62%). Against 46 measured levels of main-group defects in bulk crystals, placed in the middle of such stacks' channels, HSE06 gave a value for 43, and was 0.13 eV off on average (7% of the gap). That missed our marks, but beat predicting no change between like cases. Against 24 measured levels of transition metals placed likewise, HSE06 was 0.18 eV off on average (13% of the gap). That passed our check. Against 9 measured levels in insulators, which are less surely assigned, HSE06 gave a value for 7, and was 0.54 eV off on average (8% of the insulator's calculated gap), mostly too low. That missed our marks, but beat predicting no change between like cases. Against 36 measured valence offsets at insulators, HSE06 was 0.73 eV off on average (36% of their size), mostly too low. That missed our marks, but beat predicting no change between like cases. HSE06's isotropic hyperfine couplings were a median of 22% from 9 measured ones. That missed our marks, but beat predicting no change between like cases. This stack's HSE06 barrier for holes from Ge into amorphous GeO₂, as a mean over its interfaces, is 0.64 eV (16%) under the median of 3 laboratories' measurements, which span 0.9 eV. A 4×4 k-mesh moved r²SCAN's formation energies of seven defects by up to 0.03 eV (about 1%) in a stack on Si that is 12 Å wide, and a Si vacancy's by 0.18 eV (about 5%) in one of 11 Å. The search for forms had one round unless the method says two, and it can miss a lower one, above all in a glass. After one round, a harder search put some charge over 0.1 eV lower in r²SCAN in 18 of 70 random defects, by 0.55 eV on average (19% of those formation energies) and up to 1.3. After two, a third round did so in 8 of 50 others, by 0.47 eV on average (23% of those formation energies) and up to 1.0. A state with fewer than two unpaired electrons had our DFT code's light search for lower electronic states, and its standard one lowered none of 180 such states. In 139 defects, VASP's r²SCAN levels on the same structures differed by 0.02 eV on average (0.8% of the first layer's HSE06 gap). In 73 cases drawn at random, a wider search from another seed found a passivated form over 0.1 eV lower in r²SCAN for 21, by up to 3.44 eV (74% of its binding energy). In 69 cases, VASP's r²SCAN binding energy on the same structures differed by 0.03 eV on average (0.5%).", "notes": ["The lone interstitial: In HSE06's charge +1 it brings the new bonds Ge53–F194 and Ge62–F194. In HSE06's charge −1 it makes no bond.", "Bare: Other charges were tried only in r²SCAN, which gave none that HSE06 took up. This cell can't show a shallow level.", "With the passivant: In HSE06 these atoms have left their sites in the clean stack, by up to 2.4 Å: in charge +2, O152 and O188; in charge +1, Ge89, O152 and O188. The energies and levels of such a charge include that rearrangement.", "With the passivant: At a level outside the gap of Ge, one of the two charges would in time give its carrier to those bands. It stays at the defect here, since this thin cell's gap is wider or its own atoms hold it."], "conventions": "Edges, levels and orbitals count from each functional's own valence edge of Ge, where that layer comes nearest to the bare defect, though a lone interstitial inside that layer counts from the edge at its own place. A built-in field makes that edge vary with depth, which moves any energy that changes the charge. A binding energy is what it takes to remove the passivant, and a reaction energy is negative where passivation gives energy off. An energy at an edge or at mid-gap has the Fermi level there in Ge, and each defect in its lowest held charge. Atoms keep their numbers in the clean stack, added ones follow those, and z runs across the layers. Each near atom is at its periodic image nearest the defect, so a bond may cross the cell's edge. An IAO charge is an atom's charge in our DFT code's intrinsic atomic orbitals.", "band_edges_eV": {"HSE06": {"Ge": {"valence": 0.0, "conduction": 0.67}, "amorphous GeO₂": {"valence": -3.55, "conduction": 1.64}}, "HISS": {"Ge": {"valence": 0.0, "conduction": 0.93}, "amorphous GeO₂": {"valence": -4.05, "conduction": 2.23}}, "TASK": {"Ge": {"valence": 0.0, "conduction": 0.73}, "amorphous GeO₂": {"valence": -3.13, "conduction": 2.1}}, "r²SCAN": {"Ge": {"valence": 0.0, "conduction": 0.26}, "amorphous GeO₂": {"valence": -2.88, "conduction": 1.06}}, "G₀W₀ from HSE06, in the bulk crystal, on HSE06's scale, with no like correction to the defect's levels": {"known_error": "G₀W₀'s edges aren't shown to be better than the hybrids'.", "Ge": {"valence": -0.51, "conduction": 0.27}}}, "binding_energy_eV": {"against 2 free F atoms": {"with both in charge 0": {"HSE06": 7.6, "HISS": 7.79, "r²SCAN": 8.13}, "at the valence edge": {"HSE06": 7.6, "HISS": 7.79, "r²SCAN": 8.13}, "at mid-gap": {"HSE06": 7.6, "HISS": 7.79, "r²SCAN": 8.13}, "at the conduction edge": {"HSE06": 7.6, "HISS": 7.79, "r²SCAN": 8.13}}, "against 2 separate atoms of interstitial F, as found at one place 7.5 Å into the Ge": {"at the valence edge, where HSE06 gives that the charge +1": {"HSE06": 2.73, "r²SCAN": 2.68}, "at mid-gap, where HSE06 gives that the charge −1": {"HSE06": 2.48, "r²SCAN": 2.42}, "at the conduction edge, where HSE06 gives that the charge −1": {"HSE06": 1.81, "r²SCAN": 2.16}}}, "reaction_energy_at_mid-gap_eV": {"exchanging atoms with F₂ molecules": {"HSE06": -6.05, "HISS": -6.49, "r²SCAN": -6.42}, "from 2 HF, giving off H₂": {"HSE06": -0.24, "HISS": -0.41, "r²SCAN": -0.78}}, "effect on the gap of Ge": {"bare, it is neutral across the gap; with the passivant, it is neutral across the gap": ["HSE06", "HISS", "TASK", "r²SCAN"]}, "lowest_held_charges_as_the_Fermi_level_rises_through_that_gap": {"bare": {"HSE06": ["0"], "HISS": ["0"], "TASK": ["0"], "r²SCAN": ["0"]}, "passivated": {"HSE06": ["0"], "HISS": ["0"], "TASK": ["0"], "r²SCAN": ["0"]}}, "charge_transition_levels_eV": {"bare": "No deep level was found.", "passivated": {"+2/+1, which are never the lowest together in HSE06": {"HSE06": -0.1, "HISS": 0.07, "TASK": -0.17, "r²SCAN": -0.3}, "+2/0": {"HSE06": -0.62, "HISS": -0.57, "TASK": -0.79, "r²SCAN": -0.77}, "+1/0, which are never the lowest together in HSE06": {"HSE06": -1.13, "HISS": -1.2, "TASK": -1.41, "r²SCAN": -1.25}}}, "agreement_of_the_functionals": {"spread_of_the_binding_energy_at_mid-gap": "0.53 eV, or 7% of HSE06's binding energy", "all_give_the_reaction_with_the_elements_one_sign": true}, "bare_at_mid-gap_in_HSE06": [{"charge": "0", "net_spin_moment_mu_B": 0, "atoms": [{"atom": "Ge89", "bonds_angstrom": {"O192": 1.785, "Ge86": 2.424, "Ge83": 2.46, "Ge96": 2.509}, "bond_angles_degrees": [100.8, 104.0, 106.2, 109.0, 111.3, 124.4], "iao_charge": 0.46, "iao_charge_in_the_clean_stack": 0.46}, {"atom": "Ge96", "bonds_angstrom": {"O150": 1.779, "Ge87": 2.42, "Ge88": 2.441, "Ge89": 2.509}, "bond_angles_degrees": [100.0, 106.4, 106.5, 109.4, 114.4, 119.0], "iao_charge": 0.45, "iao_charge_in_the_clean_stack": 0.45}], "distances_across_the_defect_angstrom": {"Ge89–Ge96": 2.51}, "largest_move_of_a_host_atom_angstrom": {"within 5 Å": 0.01, "beyond": 0.0}, "included_correction_for_periodic_images_eV": 0.0}], "passivated_in_HSE06": [{"charge": "+2", "net_spin_moment_mu_B": 0, "atoms": [{"atom": "F194", "bonds_angstrom": {"Ge89": 1.826, "Ge83": 2.129}, "bond_angles_degrees": [133.3], "iao_charge": -0.47}, {"atom": "F195", "bonds_angstrom": {"Ge89": 1.887, "Ge96": 2.037}, "bond_angles_degrees": [151.6], "iao_charge": -0.5}, {"atom": "Ge89", "bonds_angstrom": {"O192": 1.724, "F194": 1.826, "F195": 1.887, "Ge86": 2.495}, "bond_angles_degrees": [86.8, 99.8, 104.4, 104.7, 109.4, 138.8], "iao_charge": 1.28, "iao_charge_in_the_clean_stack": 0.46}, {"atom": "Ge96", "bonds_angstrom": {"O150": 1.725, "F195": 2.037, "Ge87": 2.41, "Ge88": 2.424}, "bond_angles_degrees": [89.4, 98.4, 103.7, 105.4, 123.1, 126.8], "iao_charge": 0.85, "iao_charge_in_the_clean_stack": 0.45}, {"atom": "Ge83", "bonds_angstrom": {"F194": 2.129, "Ge92": 2.465, "Ge74": 2.477, "Ge75": 2.492}, "bond_angles_degrees": [92.6, 93.8, 110.0, 117.3, 119.3, 120.8], "iao_charge": 0.3, "iao_charge_in_the_clean_stack": -0.06}], "distances_across_the_defect_angstrom": {"Ge89–Ge96": 3.8}, "new_bonds_angstrom": {"Ge83–F194": 2.13, "Ge89–F194": 1.83, "Ge89–F195": 1.89, "Ge96–F195": 2.04}, "broken_bonds_angstrom": {"Ge83–Ge89": 3.63, "Ge89–Ge96": 3.8}, "largest_move_of_a_host_atom_angstrom": {"within 5 Å": 1.53, "beyond": 1.38}, "included_correction_for_periodic_images_eV": 0.18}, {"charge": "+1", "net_spin_moment_mu_B": 1, "atoms": [{"atom": "F194", "bonds_angstrom": {"Ge86": 1.86, "Ge89": 2.147}, "bond_angles_degrees": [169.1], "iao_charge": -0.49}, {"atom": "F195", "bonds_angstrom": {"Ge96": 1.783}, "iao_charge": -0.55}, {"atom": "Ge89", "bonds_angstrom": {"O192": 1.804, "F194": 2.147}, "bond_angles_degrees": [91.2], "iao_charge": 0.95, "iao_charge_in_the_clean_stack": 0.46}, {"atom": "Ge96", "bonds_angstrom": {"O150": 1.748, "F195": 1.783, "Ge87": 2.399, "Ge88": 2.417}, "bond_angles_degrees": [99.1, 102.1, 103.0, 106.1, 120.6, 122.7], "iao_charge": 0.94, "iao_charge_in_the_clean_stack": 0.45}, {"atom": "Ge83", "bonds_angstrom": {"Ge75": 2.466, "Ge74": 2.487, "Ge92": 2.495}, "bond_angles_degrees": [106.7, 111.7, 112.7], "iao_charge": 0.0, "iao_charge_in_the_clean_stack": -0.06}, {"atom": "Ge86", "bonds_angstrom": {"F194": 1.86, "Ge73": 2.427, "Ge94": 2.429, "Ge78": 2.468}, "bond_angles_degrees": [94.9, 96.7, 108.4, 110.9, 118.9, 123.7], "iao_charge": 0.42, "iao_charge_in_the_clean_stack": -0.08}], "distances_across_the_defect_angstrom": {"Ge89–Ge96": 4.96}, "new_bonds_angstrom": {"Ge86–F194": 1.86, "Ge89–F194": 2.15, "Ge96–F195": 1.78}, "broken_bonds_angstrom": {"Ge83–Ge89": 3.2, "Ge86–Ge89": 3.99, "Ge89–Ge96": 4.96}, "largest_move_of_a_host_atom_angstrom": {"within 5 Å": 2.39, "beyond": 1.56}, "hirshfeld_spins": {"Ge83": 0.44}, "hyperfine_couplings_MHz": [{"atom": "Ge83", "isotope": "Ge-73", "isotropic": -151.0, "principal_values": [-198.4, -127.5, -127.1]}, {"atom": "F195", "isotope": "F-19", "isotropic": 148.0, "principal_values": [129.7, 131.3, 183.1]}, {"atom": "F194", "isotope": "F-19", "isotropic": 80.7, "principal_values": [58.9, 63.5, 119.8]}, {"atom": "Ge89", "isotope": "Ge-73", "isotropic": -98.0, "principal_values": [-102.3, -96.8, -94.7]}], "localised_orbitals": [{"eV": 0.46, "spin": "down", "filling": 0.0, "share_on_the_near_atoms": 0.53, "largest_shares": {"Ge83": 0.29, "Ge89": 0.06, "Ge75": 0.05, "Ge74": 0.05}}], "included_correction_for_periodic_images_eV": 0.05}, {"charge": "0", "net_spin_moment_mu_B": 0, "atoms": [{"atom": "F194", "bonds_angstrom": {"Ge96": 1.811}, "iao_charge": -0.54}, {"atom": "F195", "bonds_angstrom": {"Ge89": 1.804}, "iao_charge": -0.56}, {"atom": "Ge89", "bonds_angstrom": {"O192": 1.76, "F195": 1.804, "Ge86": 2.395, "Ge83": 2.433}, "bond_angles_degrees": [92.0, 94.1, 100.0, 105.6, 118.9, 132.9], "iao_charge": 0.99, "iao_charge_in_the_clean_stack": 0.46}, {"atom": "Ge96", "bonds_angstrom": {"O150": 1.75, "F194": 1.811, "Ge87": 2.401, "Ge88": 2.417}, "bond_angles_degrees": [93.4, 96.6, 104.2, 105.0, 123.3, 126.4], "iao_charge": 0.9, "iao_charge_in_the_clean_stack": 0.45}], "distances_across_the_defect_angstrom": {"Ge89–Ge96": 4.03}, "new_bonds_angstrom": {"Ge89–F195": 1.8, "Ge96–F194": 1.81}, "broken_bonds_angstrom": {"Ge89–Ge96": 4.03}, "largest_move_of_a_host_atom_angstrom": {"within 5 Å": 1.0, "beyond": 0.17}, "included_correction_for_periodic_images_eV": 0.0, "near_atoms_angstrom": {"Ge89": [0.72, 0.86, 0.06], "F194": [-0.7, -0.91, 0.22], "O192": [0.24, 1.19, 1.72], "Ge83": [2.1, -0.87, -0.96], "Ge86": [-0.83, 2.06, -1.32], "Ge96": [-2.05, -2.05, -0.15], "F195": [2.03, 2.09, -0.13], "Ge131": [0.3, 0.24, 3.16], "Ge75": [0.69, -2.22, -2.5], "O141": [1.58, -0.92, 2.91], "Ge78": [-2.22, 0.66, -2.72], "O150": [-2.65, -2.04, 1.5], "O146": [-1.19, -0.61, 3.56], "Ge87": [-3.66, -0.75, -1.36], "Ge88": [-0.7, -3.77, -1.17], "Ge122": [-1.69, -2.17, 2.96], "O156": [-0.24, -3.11, 2.68], "Ge74": [3.52, 0.61, -2.39], "Ge73": [0.69, 3.48, -2.59], "O158": [3.15, 3.27, 1.85], "Ge90": [3.83, 3.77, 0.3], "Ge81": [2.13, 4.85, -1.14], "Ge82": [5.0, 2.02, -0.98]}}], "higher_forms_with_the_passivant": {"charge +2": {"HSE06": [{"eV_higher": 0.15, "net_spin_moment_mu_B": 0, "new_bonds_angstrom": {"Ge86–F194": 1.83, "Ge89–O158": 2.16, "Ge96–F195": 1.78}, "broken_bonds_angstrom": {"Ge83–Ge89": 3.46, "Ge86–Ge89": 4.1, "Ge89–Ge96": 5.23}}], "r²SCAN": [{"eV_higher": 0.05, "net_spin_moment_mu_B": 0, "new_bonds_angstrom": {"Ge86–F194": 1.84, "Ge89–O158": 2.14, "Ge96–F195": 1.79}, "broken_bonds_angstrom": {"Ge83–Ge89": 3.38, "Ge86–Ge89": 4.09, "Ge89–Ge96": 5.25}}, {"eV_higher": 0.45, "net_spin_moment_mu_B": 0, "new_bonds_angstrom": {"Ge86–F194": 1.91, "Ge89–O141": 2.15, "Ge89–F194": 1.95, "Ge89–F195": 1.95, "Ge96–F195": 1.95}, "broken_bonds_angstrom": {"Ge86–Ge89": 3.59, "Ge89–Ge96": 3.83}}]}, "charge +1": {"r²SCAN": [{"eV_higher": 0.28, "net_spin_moment_mu_B": 1, "new_bonds_angstrom": {"Ge89–F194": 1.74, "Ge89–F195": 1.91, "Ge96–F195": 2.03}, "broken_bonds_angstrom": {"Ge83–Ge89": 3.99, "Ge89–Ge96": 3.82}}]}, "charge 0": {"r²SCAN": [{"eV_higher": 0.03, "net_spin_moment_mu_B": 0, "new_bonds_angstrom": {"Ge89–F195": 1.79, "Ge96–F194": 1.79}, "broken_bonds_angstrom": {"Ge89–Ge96": 4.15}}, {"eV_higher": 0.9, "net_spin_moment_mu_B": 0, "new_bonds_angstrom": {"Ge83–F195": 1.91, "Ge89–F195": 2.09, "Ge96–F194": 1.79}, "broken_bonds_angstrom": {"Ge83–Ge89": 3.91, "Ge89–Ge96": 5.02}}, {"eV_higher": 1.14, "net_spin_moment_mu_B": 0, "new_bonds_angstrom": {"Ge86–F194": 1.91, "Ge89–F194": 2.05, "Ge96–F195": 1.79}, "broken_bonds_angstrom": {"Ge83–Ge89": 2.98, "Ge86–Ge89": 3.88, "Ge89–Ge96": 4.89}}]}}, "run_times": ["r²SCAN relaxation in our DFT code, 21 runs (193 to 194 atoms): 119 to 1,134 s each on 16 vCPUs (AMD EPYC, Intel Xeon, Intel Xeon 6975P-C).", "search of the defect's forms with the learned potential PET-MAD, 6 runs (193 to 195 atoms): 108 to 213 s each on 16 vCPUs (AMD EPYC, Intel Xeon).", "r²SCAN single point with a search for lower states in our DFT code, 4 runs (193 to 194 atoms): 159 to 390 s each on 16 vCPUs (AMD EPYC, AMD EPYC 9755, Intel Xeon).", "r²SCAN rough single points on the proposed forms in our DFT code, 9 runs (193 to 195 atoms): 43 to 265 s each on 16 vCPUs (AMD EPYC, AMD EPYC 9755, Intel Xeon).", "relaxations with a learned potential, and not DFT, 10 runs (193 to 195 atoms): 3 to 15 s each on one shared H100.", "HSE06 relaxation in our DFT code, 5 runs (193 to 194 atoms): 228 to 725 s each on 32 vCPUs (AMD EPYC, Intel Xeon).", "HSE06 single point with a search for lower states in our DFT code (193 atoms): 48 s on one H200.", "HSE06 single point with a search for lower states in our DFT code, 3 runs (193 to 194 atoms): 1,381 to 1,840 s each on 32 vCPUs (AMD EPYC 9755, Intel Xeon).", "HISS single point with a search for lower states in our DFT code (193 atoms): 892 s on 32 vCPUs (AMD EPYC).", "HISS single point with a search for lower states in our DFT code (193 atoms): 60 s on one H200.", "TASK single point with a search for lower states in our DFT code, 2 runs (193 atoms): 150 to 205 s each on 16 vCPUs (AMD EPYC).", "r²SCAN relaxation in our DFT code, 19 runs (193 to 195 atoms): 12 to 60 s each on one H100.", "r²SCAN single point with a search for lower states in our DFT code, 3 runs (195 atoms): 15 to 18 s each on one H100.", "HSE06 relaxation in our DFT code, 4 runs (195 atoms): 18 to 49 s each on one H100.", "HSE06 single point with a search for lower states in our DFT code, 3 runs (195 atoms): 44 to 49 s each on one H100.", "HISS single point with a search for lower states in our DFT code, 3 runs (195 atoms): 59 to 92 s each on one H100.", "TASK single point with a search for lower states in our DFT code, 3 runs (195 atoms): 14 to 16 s each on one H100."]}